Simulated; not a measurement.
{"formula": "V5Mo5Si6", "space_group": "Amm2", "property": "magnetic ground state among collinear orders", "method": {"name": "r²SCAN", "program": "dft", "known_error": "On metals of V to Ni other than oxides and halides in our tests, it told rightly whether a magnet has a net moment or is an antiferromagnet in 82 of 96, made strong magnets' net moments 14% too large on average, and gave moments to 13 of 22 that have no magnetic order. Its competing phases and elements may have used any of our builds. Put on one zero, their energies agreed within 0.13 meV per atom in nine of ten, but about one magnetic run in fifty ended in another state."}, "notes": ["The moments are spins alone, and a site's is that within a sphere whose radius is about 0.4 of its atom's shortest bond.", "A label such as V1 counts that element's sites, in the structure's order.", "Plain r²SCAN's moments in the antiferromagnetic metals that we tested were about right where the measured ones are large, but 1 to 2 μB too high where those are about 2 μB or less. Plain r²SCAN also gives moments, small or large, to many metals that have no magnetic order."], "caution": "Some of these results are doubtful; see the notes after them.", "values": {"magnetic_order": "antiferromagnetic", "kind_of_order_is_decided_in_this_method": false, "net_moment_μB_per_formula_unit": 0.0, "site_moments_μB": {"V1": [0.73, -0.73], "V2": [0.06, -0.06]}, "list_of_orders": [{"order": "parallel spins (0.6 μB on V)", "energy_meV_per_magnetic_atom": 0}, {"order": "the ground state's order (spins opposed in all of the V1–V1 pairs at 4.84 Å and none at 7.18 Å)", "energy_meV_per_magnetic_atom": 0.0}, {"order": "spins opposed in all of the V1–V1 pairs at 4.84 Å and 2/3 at 7.18 Å", "energy_meV_per_magnetic_atom": 3.5}, {"order": "spins opposed in none of the V1–V1 pairs at 4.84 Å and 2/3 at 7.18 Å (0.4 μB on V)", "energy_meV_per_magnetic_atom": 5.4}]}, "structure": {"cell": {"a": 4.845, "b": 12.43, "c": 7.18}, "sites": [["V", "2a", 0, 0, 0], ["V", "8f", 0.2487, 0.167, 0.2545], ["Mo", "2b", 0.5, 0, 0.5095], ["Mo", "4d", 0, 0.1229, 0.631], ["Mo", "4e", 0.5, 0.122, 0.8791], ["Si", "2a", 0, 0, 0.3515], ["Si", "2b", 0.5, 0, 0.1549], ["Si", "4d", 0, 0.1981, 0.955], ["Si", "4e", 0.5, 0.2001, 0.5545]], "relaxed_in": "r²SCAN", "starting_structure": "a calculated one from the Alexandria database"}, "ground_state": {"method": "r²SCAN", "program": "dft", "energy_above_hull_meV_per_atom": 0}, "notes_on_the_results": {"notes": ["By their coarse meshes of k-points, the list's energies can be several meV off.", "The magnetic order is undecided, since the lowest states are too close to rank with confidence. One of them has a net moment of 0.6 μB per formula unit, and the values are for another. Spins are opposed in all of the V1–V1 pairs at 4.84 Å. The spins form alternating (100) layers, 4.8 Å apart. DFT often gives a metal weak moments that the real one lacks, so this one's may not be real.", "This is the lowest state found from seven collinear starts. The list's distances and energies, per magnetic atom, are from rougher runs with fewer k-points, on the structure relaxed from parallel spins. With the full k-points, and relaxed only where that promised a gain, this state lies 0.5 meV per magnetic atom below parallel spins. Relaxing this order promised next to no gain, so its structure is the one to which the parallel start relaxed. The list leaves out further states, from +7.3 up. The atoms that count as magnetic here are 1/5 of the V."]}}